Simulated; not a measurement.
{"formula": "ZrAg2Zn9", "space_group": "R-3m", "property": "plasma frequency and Fermi velocity", "method": {"name": "r²SCAN", "program": "The DFT code and BoltzTraP2 26.3.1", "known_error": "In our tests on 28 metals, its plasma frequencies missed the measured ones by 13% in the median and were mostly too high, most of all in the magnets Fe and FeSn, at 1.7 and 2.6 times the measured."}, "notes": ["BoltzTraP2 interpolated the bands from 6228 irreducible k-points. The sums over the Fermi surface are at 300 K, without spin–orbit coupling. The plasma frequency is Drude's, unscreened. All electrons are taken to have one mean free path λ, which isn't calculated. Correlations that make electrons heavier are left out."], "structure": {"cell": {"a": 5.096, "c": 24.375}, "sites": [["Zr", "3a", 0, 0, 0], ["Ag", "6c", 0, 0, 0.1391], ["Zn", "3b", 0, 0, 0.5], ["Zn", "6c", 0, 0, 0.3334], ["Zn", "18h", 0.1644, 0.8356, 0.2486]], "relaxed_in": "r²SCAN", "starting_structure": "a calculated one from the Alexandria database"}, "values": {"plasma_frequency_eV": 2.95, "rms_fermi_velocity_1e5_m_per_s": 3.89, "resistivity_times_mean_free_path_1e-16_ohm_m2": 25.9, "lowest_plasma_frequency_eV": 2.79, "highest_plasma_frequency_eV": 3.03, "resistivity_times_mean_free_path_along_best_axis_1e-16_ohm_m2": 23.7, "resistivity_times_mean_free_path_along_worst_axis_1e-16_ohm_m2": 32.1}, "ground_state": {"method": "r²SCAN", "program": "dft", "energy_above_hull_meV_per_atom": 63, "magnetic_order": "none"}, "notes_on_the_results": {"notes": ["The plasma frequency is 3.03 eV in the ab plane and 2.79 along c, with a root mean square of 2.95. On their own k-mesh, these sums have 0.33 states per eV and atom at the Fermi level.", "The resistivity times λ is 23.7 × 10⁻¹⁶ Ω m² in the ab plane and 32.1 along c, with a harmonic mean of 25.9."]}, "run_times": {"this_property": ["r²SCAN single point with band energies (12 atoms, 256 k-points, bands at 58 k-points): 33 s on 4 vCPUs (Intel Xeon).", "r²SCAN single point with band energies, 18 runs (12 atoms, 256 k-points): from 15 s (bands at 132 k-points) to 39 s (bands at 320 k-points) on 16 vCPUs, summing to 7.7 min.", "BoltzTraP2, band interpolation and Boltzmann transport, 5 runs (12 atoms, 5 bands): from 3 s (58 irreducible k-points) to 27 s (2,128 irreducible k-points) on 4 vCPUs (AMD EPYC), summing to 47 s.", "BoltzTraP2, band interpolation and Boltzmann transport (12 atoms, 5 bands, 6,228 irreducible k-points): 2.7 min on 32 vCPUs (AMD EPYC).", "Together these used 3.6 vCPU-hours."]}}